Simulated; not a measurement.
{"formula": "PdAu3Ga3", "space_group": "C2/m", "property": "orbital make-up of the electronic states", "method": {"name": "r²SCAN, with Löwdin's projections of the states", "program": "our DFT code", "known_error": "In our tests on 61 crystals, our DFT code and VASP agreed within 0.05 eV on a centre and 1 point on a share nine times in ten, but another choice of orbitals often changes a share by 10 to 60% of itself, and typically moves a centre by 0.1 eV, or by 0.3 for an early metal's d and 0.7 for a metal's p."}, "notes": ["Our DFT code projects the states on free atoms' orbitals, made orthogonal by Löwdin's method, and our own script averages over energy, so counts and shares are approximate.", "A shell's centre is the mean energy of the middle 80% of its filled states, over all its element's atoms, and its marks are the means around their 10% and 90% points. Its count includes its share of the bonds, so a formally empty shell has one too.", "Energies are from the Fermi level, and states are counted down to −12 eV, or −17 for Ga 4s and Ga 4p. A shell may have gaps between its marks, so its centre is a mean and needn't be a level. Weight in a distant band can pull a mark far out, and the centre too.", "Densities of states are of both spins, and are converged to about 5%, except beside narrow peaks and in dips. Those at the Fermi level are averaged over about 0.1 eV, so beside a steep edge they take in its tail.", "The rest of the states lies in shells that aren't named, such as most elements' outer s, or in no orbital, as between the atoms. Most metals' empty p shells aren't projected on, so their neighbours' counts and shares take in part of that weight.", "These states are calculated without spin–orbit coupling, which would split Au 5d."], "structure": {"cell": {"a": 7.897, "b": 12.238, "c": 5.36, "beta": 98.77}, "sites": [["Pd", "4i", 0.1898, 0, 0.3165], ["Au", "4g", 0, 0.1855, 0], ["Au", "4h", 0, 0.1771, 0.5], ["Au", "4i", 0.4531, 0, 0.744], ["Ga", "4i", 0.1419, 0, 0.8086], ["Ga", "8j", 0.169, 0.3278, 0.7736]], "relaxed_in": "r²SCAN", "starting_structure": "a calculated one from the Alexandria database"}, "values": {"filled_shells": {"Pd 4d": {"electrons_per_atom": 9.3, "centre_eV": -3.63, "lower_mark_eV": -5.9, "upper_mark_eV": -2.2}, "Au 5d": {"electrons_per_atom": 9.6, "centre_eV": -5.1, "lower_mark_eV": -6.9, "upper_mark_eV": -3.3}, "Ga 4s": {"electrons_per_atom": 1.3, "centre_eV": -6.49, "lower_mark_eV": -9.3, "upper_mark_eV": -1.6}, "Ga 4p": {"electrons_per_atom": 2.1, "centre_eV": -3.89, "lower_mark_eV": -7.7, "upper_mark_eV": -0.6}}, "states_at_the_fermi_level_per_eV_per_atom": 0.24, "mean_states_per_eV_per_atom_in_ranges_from_the_fermi_level": {"−1.5 to 0 eV": 0.3, "−0.3 to 0 eV": 0.28, "0 to 0.3 eV": 0.24, "0 to 1.5 eV": 0.34}, "shares_at_the_fermi_level_percent": {"Ga 4p": 53, "Au 5d": 12, "Ga 4s": 12, "Pd 4d": 9, "the rest": 13}, "states_at_the_fermi_level_per_eV_per_atom_of_its_element": {"Pd 4d": 0.15, "Au 5d": 0.07, "Ga 4s": 0.069, "Ga 4p": 0.3}}, "ground_state": {"method": "r²SCAN", "program": "our DFT code", "energy_above_hull_meV_per_atom": 94, "magnetic_order": "none"}, "notes_on_the_results": {"notes": ["Within 1.5 eV of the Fermi level the density of states, per eV and atom and averaged over about 0.1 eV, is highest (0.41) at +1.40 eV. Within 1.5 eV of the Fermi level it is lowest (0.23) at +0.10 eV."]}, "run_times": {"this_property": ["Our DFT code, r²SCAN single point with density of states (14 atoms, 252 k-points, 1,300-point k-mesh for the density of states): 1.8 min on 16 vCPUs (Intel Xeon)."]}}